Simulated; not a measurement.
{"formula": "In5Te", "space_group": "Cm", "property": "electron–phonon coupling and superconductivity", "method": {"name": "An attempt at harmonic phonons and their coupling to the electrons by linear response in PBEsol, with spin–orbit coupling", "program": "dft", "known_error": "In our tests on 11 heavy superconductors it gave 0.4 to 3.4 times the measured transition temperatures, and typically 0.8 times."}, "notes": ["It's in PBEsol since we don't run r²SCAN's linear response with spin–orbit coupling."], "caution": "The crystal's structure or ground state is in some doubt; see the notes after the results.", "values": {"electron_phonon_coupling_lambda": null, "superconducting_temperature_K": null}, "structure": {"cell": {"a": 12.706, "b": 4.119, "c": 8.027, "beta": 123.53}, "sites": [["In", "2a", 0, 0, 0], ["In", "2a", 0.1116, 0, 0.7531], ["In", "2a", 0.3175, 0, 0.6595], ["In", "2a", 0.4592, 0, 0.4132], ["In", "2a", 0.7849, 0, 1.0691], ["Te", "2a", 0.6641, 0, 0.3203]], "relaxed_in": "r²SCAN", "starting_structure": "a calculated one from the Alexandria database"}, "ground_state": {"method": "r²SCAN", "program": "dft", "energy_above_hull_meV_per_atom": 71, "magnetic_order": "none"}, "notes_on_the_results": {"notes": ["No value is given. PBEsol relaxes it to a rather different crystal.", "In PBEsol it has an imaginary harmonic phonon, of 1.1i meV at q = (0, 0.33, 0.5) in the reciprocal axes of the cell that is given, which is small enough to be an error of the meshes or the functional. In that phonon, In has 99% of the atoms' mean square displacement. That displacement is 52% along b and 48% in the plane of a and c. Of the mean square motion between In and its nearest neighbours (Te and In), 4% is along the bonds and the rest across them. No larger mesh was tried, by our limits on a calculation's memory and time.", "The run wasn't on the structure given, but on the one to which it relaxes again in PBEsol without spin–orbit coupling.", "The remaining notes are on the crystal's structure and ground state.", "The crystal's relaxation moved far from the starting structure."]}, "run_times": {"this_property": ["PBEsol single point, 2 runs (6 atoms): 6 s (60 k-points) and 30 s (576 k-points) on 4 vCPUs.", "PBEsol relaxation, 2 runs (6 atoms): 19 s (240 k-points, 5 steps) and 37 s (225 k-points, 13 steps) on 4 vCPUs (AMD EPYC).", "PBEsol relaxation (6 atoms, 576 k-points, 8 steps): 23 s on 16 vCPUs (Intel Xeon).", "PBEsol+SOC DFPT electron–phonon coupling with its ground state, Boltzmann resistivity and Eliashberg equations, completed despite an imaginary phonon (6 atoms, 324 k-points, 12-point q-mesh, 6,144-point fine k- and q-mesh): 2.8 h on 60 vCPUs (AMD EPYC).", "Together these used 166 vCPU-hours."]}}